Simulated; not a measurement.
{"formula": "Li3AlF6", "space_group": "Pna2_1", "property": "point defect", "of": {"defect": "interstitial Li"}, "method": {"name": "HSE06 supercell at one k-point, with the atoms held where r²SCAN left them after a search in PBEsol, and corrected for its size", "program": "VASP 6.6.1, with our DFT code for the band gap and the permittivities, and pydefect 0.10.1 for the correction"}, "notes": ["Charges from +1 to −1 were calculated, in a supercell of 80 atoms whose images lie 9.5 Å apart. There, at one mean-value k-point, away from Γ, VASP relaxed seven defect structures with PBEsol, and then, with r²SCAN, the best at each charge that the defect held. A relaxation stops, often at its first step in the second functional, once it is predicted to gain under 4 meV more in the first or 8 meV in the second, and that gain is counted. One that runs out of steps may have up to 50 meV left. The size correction (after Kumagai and Oba) uses a static permittivity of 6.8 to 7.7 by axis.", "A charge more negative than 0 would be unusual for this defect, and isn't counted.", "Only its likeliest places were calculated, so a lower one may have been missed. Only the nearest neighbours are listed, so longer bonds may be left out.", "The remaining notes are on the crystal's structure and ground state.", "The gap of a halide in r²SCAN is typically 25 to 35% too narrow, by our tests."], "caution": "Some of these results are doubtful; see the notes after them.", "structure": {"cell": {"a": 9.433, "b": 8.188, "c": 4.853}, "sites": [["Li", "4a", 0.1041, 0.0474, 0], ["Li", "4a", 0.1253, 0.6452, 0.4892], ["Li", "4a", 0.1464, 0.4517, 0.994], ["Al", "4a", 0.1285, 0.2597, 0.496], ["F", "4a", 0.0127, 0.4101, 0.6645], ["F", "4a", 0.0241, 0.257, 0.1847], ["F", "4a", 0.0279, 0.0971, 0.6445], ["F", "4a", 0.2255, 0.4334, 0.356], ["F", "4a", 0.237, 0.2659, 0.8009], ["F", "4a", 0.2458, 0.1173, 0.3221]], "relaxed_in": "r²SCAN", "starting_structure": "a calculated one from the Materials Project"}, "values": {"host_band_gap_eV": 10.7, "stable_charges": null, "transition_levels": null}, "ground_state": {"method": "r²SCAN", "program": "our DFT code", "energy_above_hull_meV_per_atom": 0, "magnetic_order": "none"}, "notes_on_the_results": {"notes": ["VASP then ran HSE06 on three of the defect's structures and on the perfect cell, with the atoms held. Those are the states that were stable in r²SCAN or might become so, and the hybrid hasn't tested any other charge. The valence-band top is the perfect cell's highest level, moved by r²SCAN's step from its k-point to the true top, and the gap of 10.7 eV is HSE06's by our DFT code.", "As the Fermi level rises through the gap, the defect's charge seems to go from +1 to −1. (+1/−1) isn't settled: at a charge of 0, the study in r²SCAN, with self-interaction taken out, traps its electron, and the hybrid binds it less than that study does, and by under 0.6 eV if at all, on a structure from that study. Whatever that state's energy, the charges +1 and −1 cross 9.97 eV above the valence-band top and 0.72 eV below the conduction-band bottom, so the donor level is at least that deep. The charge of −1 may not be stable at all, since the state at a charge of 0 may lie lower.", "Counting from the valence-band top, the study from r²SCAN's energies, in the same gap, has (+1/0) at 9.20 eV. That study's energy at a charge of 0 isn't plain r²SCAN's, whose self-interaction tends to spread a carrier. The trapped electron's energy is taken from its orbital, as calculated in the same structure without that carrier. Not all of that study's levels are settled.", "At a charge of +1, it has 6 F at 1.92 to 2.11 Å. At a charge of −1, it has 4 F at 1.74 to 1.89 Å, and one F atom has moved 1.0 Å off its site.", "With self-interaction taken out, the study in r²SCAN traps an electron 1.49 eV from the conduction-band bottom, at a charge of 0. Methods can differ by half an eV or more on such a carrier, even on one structure.", "At a charge of −1 the defect has more electrons than its kind usually holds. The extra electrons may be trapped on the host's atoms beside it, and no run shows whether they would be lower if trapped far away.", "These further numbers aren't settled. A state at a charge of 0 isn't counted, since a carrier is bound less than in r²SCAN with its self-interaction taken out. If it is counted, then by HSE06's own states, at +1, 0 and −1, the metastable (+1/0) lies 0.16 eV below the conduction-band bottom.", "No starting structure put a second electron into the first one's distortion, so a state with two may lie lower than any here, which would deepen its level or add one.", "HSE06 often makes so wide a gap too narrow, by a few tenths of an eV or, in the widest, by over 2 eV, so levels may lie further from one edge or both than is given, and one just inside the true gap may be missed.", "Another form of this crystal is 2 meV per atom lower, so this one may be unstable to a distortion that this supercell can't hold."], "on_the_method": {"known_error": "This sort of defect wasn't checked systematically, but donors' levels deeper than 0.1 eV were 0.3 eV from measured ones on average, and anion vacancies' 0.5 eV."}}, "run_times": {"this_property": ["Our DFT code, r²SCAN single point (40 atoms, 45 k-points): 24 s on 4 vCPUs (Intel Xeon).", "Our DFT code, HSE06 single point (40 atoms, 16 k-points): 1.8 min on 16 vCPUs (AMD EPYC).", "Our DFT code, r²SCAN single point with band energies (40 atoms, 54 k-points, bands at 4 k-points): 10 s on 16 vCPUs (AMD EPYC).", "Our DFT code, r²SCAN DFPT Γ-point phonons, permittivity and Born charges with their ground state (40 atoms, 45 k-points, further k-points of its own for the field's response): 2.6 min on 16 vCPUs (AMD EPYC).", "pydefect, finite-size charge corrections, 12 runs: 2 to 3 s each on 4 vCPUs, summing to 28 s.", "Its runs, timed or not, include those on the perfect crystal, and the semilocal search for the defect's structures."]}}